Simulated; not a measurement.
{"formula": "LaYIrO6", "space_group": "P-31c", "property": "effective masses", "method": {"name": "r²SCAN without spin–orbit coupling or phonons, as the bare bands' conductivity masses, averaged over each edge's carriers at 300 K", "program": "The DFT code and BoltzTraP2 26.3.1", "known_error": "We have no test on magnets or on bands as narrow as its holes', whose masses depend strongly on the functional, and whose real carriers often hop as small polarons."}, "notes": ["A carrier's mass is the harmonic mean over directions.", "The distance to the next band is the least at one k-point, among the states within 0.1 eV of the edge.", "The masses are averaged over magnetic domains.", "Spin–orbit coupling on its heavy atoms can change the masses markedly.", "The moments are held in their order, which a real crystal may have lost at 300 K. Another order, even of nearly the same energy, can halve or double a heavy mass.", "The remaining notes are on the crystal's structure and ground state.", "With spin–orbit coupling a gap in r²SCAN is usually too narrow, so it needn't be nearer the real one than the gap without.", "The magnetic orders were compared without spin–orbit coupling, which is strong on Ir, and can change which is lowest.", "r²SCAN can choose the wrong magnetic order, or give one to a crystal that really has none."], "caution": "Some of these results are doubtful; see the notes after them.", "structure": {"cell": {"a": 5.516, "c": 10.064}, "sites": [["La", "2b", 0, 0, 0], ["Y", "2c", "1/3", "2/3", 0.25], ["Ir", "2d", "2/3", "1/3", 0.25], ["O", "12i", 0.0428, 0.3803, 0.6409]], "relaxed_in": "r²SCAN", "starting_structure": "a calculated one from the Alexandria database"}, "values": {"electron_mass_mₑ": 1.5, "electron_masses_by_direction_mₑ": {"in the ab plane": 1.5, "along c": 1.5}, "electron_density_of_states_mass_mₑ": 1.4, "effective_density_of_conduction_states_at_300_K_per_cm3": 4.1e+19, "distance_to_the_next_conduction_band_of_its_spin_eV": 0.17, "hole_mass_mₑ": 4.2, "hole_masses_by_direction_mₑ": {"in the ab plane": 3.9, "along c": 4.8}, "hole_density_of_states_mass_mₑ": 3.6, "effective_density_of_valence_states_at_300_K_per_cm3": 1.7e+20, "distance_to_the_next_valence_band_of_its_spin_eV": 0.0}, "ground_state": {"method": "r²SCAN", "program": "dft", "energy_above_hull_meV_per_atom": 64, "magnetic_order": "antiferromagnetic"}, "notes_on_the_results": {"notes": ["The gap of these bands, 0.66 eV, is well under HSE06's, 1.83, so their edges may be other states than the real ones, or have other shapes.", "The magnetic cell is twice as large as the crystal's primitive cell. That folds the bands, so the next band can be the same one, brought from another wavevector.", "The remaining notes are on the crystal's structure and ground state.", "The ground state's band edges weren't searched for again with spin–orbit coupling, so its gap with that may be too wide.", "Without a U, the gap in r²SCAN of a compound with moments on an open d shell can be several times too narrow."]}, "run_times": {"this_property": ["r²SCAN single point with band energies, 5 runs (36 atoms, 96 k-points, spin-polarised): from 66 s (bands at 36 k-points) to 4.1 min (bands at 320 k-points) on 16 vCPUs (AMD EPYC), summing to 14 min.", "BoltzTraP2, band interpolation and Boltzmann transport (36 atoms, 24 bands, 423 irreducible k-points): 6 s on 4 vCPUs (Intel Xeon).", "Together these used 3.8 vCPU-hours."]}}